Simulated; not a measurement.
{"formula": "C15H18BrNO4S", "space_group": "P2_1", "property": "refractive index and optical absorption", "method": {"name": "r²SCAN+rVV10 by independent particles, moved to HSE06's gap, without excitons, local fields, phonons or spin–orbit coupling", "program": "dft", "known_error": "In our tests on three crystals of molecules or rare-gas atoms the refractive index was 6 to 9% too high, partly because their relaxed cells are denser than the measured ones."}, "notes": ["Local fields, which are strong in a molecule or a molecular ion, would lower the index most along its bonds, and can halve the birefringence, though they hardly changed a carbonate's.", "The onsets rest on HSE06's gap, which is too narrow in such crystals, and leave out excitons, which lower a real edge and so take back much of that error, or reverse it. In our two tests, that gap lay 0.3 and 0.4 eV above the measured edge of absorption.", "Coordinates of k are in the reciprocal axes of the conventional cell.", "The remaining notes are on the crystal's structure and ground state.", "In a crystal of molecules, the gap in r²SCAN+rVV10 was typically 35 to 45% narrower than by G₀W₀ in our tests."], "structure": {"cell": {"a": 10.271, "b": 6.418, "c": 12.482, "beta": 104.1}, "sites": [["C", "2a", -0.0036, 0.0031, 0.3636], ["C", "2a", 0.0109, 0.6681, 0.7105], ["C", "2a", 0.0795, 0.3321, 0.3203], ["C", "2a", 0.0918, 1, 0.4637], ["C", "2a", 0.1096, 0.6651, 0.8214], ["C", "2a", 0.1748, 0.3327, 0.4205], ["C", "2a", 0.1816, 0.1648, 0.4919], ["C", "2a", 0.2079, 0.4508, 0.9976], ["C", "2a", 0.2897, 0.4167, 0.912], ["C", "2a", 0.2881, 0.19, 0.8741], ["C", "2a", 0.3153, 0.6451, 0.7598], ["C", "2a", 0.3465, 0.9827, 0.2325], ["C", "2a", 0.4351, 0.3487, 0.2571], ["C", "2a", 0.4846, 0.5789, 0.5934], ["C", "2a", 0.4661, 0.1198, 0.2835], ["H", "2a", 0.0742, 0.3758, 0.6589], ["H", "2a", 0.0964, 0.8698, 0.5198], ["H", "2a", 0.1289, 0.8232, 0.8535], ["H", "2a", 0.2037, 0.3114, 0.0463], ["H", "2a", 0.2419, 0.4644, 0.4424], ["H", "2a", 0.2489, 0.58, 0.0523], ["H", "2a", 0.2559, 0.1649, 0.5702], ["H", "2a", 0.2601, 0.0169, 0.7455], ["H", "2a", 0.2631, 0.0193, 0.2694], ["H", "2a", 0.3151, 0.0069, 0.1433], ["H", "2a", 0.3956, 0.4512, 0.9493], ["H", "2a", 0.3366, 0.3852, 0.2704], ["H", "2a", 0.3723, 0.8186, 0.2483], ["H", "2a", 0.399, 0.6775, 0.5567], ["H", "2a", 0.4321, 0.3791, 0.1704], ["H", "2a", 0.4569, 0.4152, 0.579], ["H", "2a", 0.4339, 0.1116, 0.4463], ["H", "2a", 0.4906, 0.9511, 0.6918], ["O", "2a", 0.2549, 0.1676, 0.7659], ["O", "2a", 0.2784, 0.7929, 0.6962], ["O", "2a", 0.3196, 0.0484, 0.94], ["O", "2a", 0.4312, 0.5451, 0.773], ["N", "2a", 0.2384, 0.5647, 0.8234], ["S", "2a", 0.0401, 0.5139, 0.9187], ["Br", "2a", 0.0728, 0.5672, 0.2259]], "relaxed_in": "r²SCAN+rVV10", "starting_structure": "a measured one from the Crystallography Open Database"}, "values": {"refractive_index_at_long_wavelengths": 1.69, "electronic_permittivity": 2.86, "refractive_index_at_589_nm": 1.72, "refractive_index_at_589_nm_by_polarisation": {"at 19° from a": 1.65, "along b": 1.75, "at 33° from c": 1.77}, "birefringence_at_long_wavelengths": 0.105, "birefringence_at_589_nm": 0.119, "abbe_number": 34, "onset_of_direct_absorption_at_1_per_μm_eV": 4.93, "onset_above_band_gap_eV": 0.15, "onset_of_direct_absorption_at_10_per_μm_eV": 5.3, "direct_absorption_at_589_nm_per_μm": 0, "efficiency_of_an_ideal_solar_cell_0.5_μm_thick_by_direct_absorption_percent": 0.0}, "ground_state": {"method": "r²SCAN+rVV10", "program": "dft", "energy_above_hull_meV_per_atom": 194, "magnetic_order": "none"}, "notes_on_the_results": {"notes": ["Every transition is moved up by 0.92 eV, which makes the least direct gap 4.93 eV, as in HSE06. The band gap in HSE06 is 4.77 eV, and without phonons nothing is absorbed between the two.", "The transition across r²SCAN+rVV10's least direct gap, at a point near k = (0, 0.19, 0.48), is weak: its Kane energy 2|p|²/m is 0.14 eV, as a mean over polarisations. The first transition at that point whose mean Kane energy is 1 eV or more lies 0.54 eV higher.", "The polarisations' onsets lie close together: their spread, from where one reaches 1 per μm to where all do, is 0.06 eV.", "Up to 12 eV, the mean ε₂, smoothed by 0.1 eV, has 5 peaks, of which the lowest in energy and the most prominent are 2.6 at 5.5 eV, 2.7 at 6.0 eV, 1.9 at 8.8 eV and 2.9 at 10.8 eV.", "The remaining notes are on the crystal's structure and ground state.", "Its volume ends 7% smaller than in the measured structure from which it began. The calculation leaves out thermal and zero-point expansion."]}, "run_times": {"this_property": ["HSE06 single point with band energies (80 atoms, 12 k-points, bands at 10 k-points): 1.8 min on 32 vCPUs (Intel Xeon).", "r²SCAN+rVV10 single point with independent-particle optics (80 atoms, 24 k-points, 12-point k-mesh for the optics, 313 bands, k·p interpolation between the k-points): 2.0 min on 16 vCPUs (Intel Xeon).", "r²SCAN+rVV10 single point with independent-particle optics (80 atoms, 24 k-points, 1 k-point for the optics, 121 empty bands): 47 s on 16 vCPUs (AMD EPYC).", "Together these used 1.7 vCPU-hours."]}}